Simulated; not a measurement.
{"formula": "HgF", "space_group": "I4/mmm", "property": "relaxed structure and ground state", "method": {"name": "PBE+D3", "program": "dft", "in_general": "The crystal is relaxed with density functional theory in a plane-wave PAW code, using PBE+D3, with spin. That is PBE, a GGA functional, with the D3(BJ) correction for dispersion forces. DFT starts from a learned potential's guess (PET-MAD or PET-OMat) where that lies near the starting structure, and from the starting structure too where the guess goes far. A few collinear magnetic orders are tried wherever a moment survives, and the relaxation keeps the starting symmetry unless such an order lowers it. All this is at 0 K, for perfectly ordered crystals, without zero-point energy, spin–orbit coupling or a Hubbard U."}, "structure": {"cell": {"a": 3.751, "c": 10.942}, "sites": [["Hg", "4e", 0, 0, 0.1165], ["F", "4e", 0, 0, 0.3135]], "relaxed_in": "PBE+D3", "starting_structure": "a measured one from the Crystallography Open Database", "before_relaxation": {"space_group": "I4/mmm", "cell": {"a": 3.66, "c": 10.9}, "sites": [["Hg", "4e", 0, 0, 0.111], ["F", "4e", 0, 0, 0.323]]}}, "values": {"volume_Å3_per_atom": 19.24, "density_g_per_cm3": 9.47, "formation_energy_eV_per_atom": -1.197, "band_gap_eV": 1.74, "least_direct_gap_eV": 2.54, "magnetic_order": "none"}, "measured": ["Measured at an unlisted temperature: a = 3.660 Å and c = 10.900 Å (Wyckoff, Crystal Structures, volume 1, 1963; COD 9008977). The relaxed volume is 5.4% larger. In the measured cell, the relaxed fractional coordinates put every atom within 0.11 Å of its measured place."], "notes_on_the_results": {"notes": ["Relaxed HgF: space group I4/mmm, 4 atoms in the primitive cell, 19.24 Å³ per atom, 9.47 g/cm³", "Neighbours: Hg has 5 F (1 at 2.16 and 4 at 2.76 Å) and 1 Hg at 2.55 Å. F has 5 Hg (1 at 2.16 and 4 at 2.76 Å).", "The strongest bonds, judged by their lengths, form separate Hg₂F₂ groups, and the shortest contact between those is Hg–F at 2.76 Å.", "Formation energy: −1.197 eV per atom, from bcc Hg (space group Im-3m; PBE+D3 puts this form 10 meV per atom lower than α-Hg) and F₂ molecules.", "Magnetism: no moments survive from a start with parallel spins.", "Band gap (PBE+D3): 1.74 eV, indirect, from a point near k = (0.4, 0.4, 1) to the zone-boundary point k = (0, 0, 1). The least direct gap is 2.54 eV, at the zone-boundary point k = (0, 0, 1). Here k is in the reciprocal axes of the conventional cell."]}, "run_times": {"this_calculation": ["PBE+D3 single point (4 atoms, 147 k-points, spin-polarised): 2 s on 4 vCPUs (AMD EPYC).", "PBE+D3 relaxation, 2 runs (4 atoms): 3 s (147 k-points, 7 steps) and 3 s (512 k-points, 2 steps) on 4 vCPUs (AMD EPYC).", "PBE+D3 single point with band energies, 2 runs (4 atoms, 147 k-points): 3 s (bands at 88 k-points) and 4 s (bands at 12 k-points) on 4 vCPUs.", "s-dftd3, D3 dispersion energies at several volumes (4 atoms): 1 s on 4 vCPUs (Intel Xeon).", "Together these used 64 vCPU-seconds."]}}